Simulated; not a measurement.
{"formula": "Y2HfRh5Ga2", "space_group": "P4/mbm", "property": "orbital make-up of the electronic states", "method": {"name": "r²SCAN, with Löwdin's projections of the states", "program": "our DFT code", "known_error": "In our tests on 61 crystals, our DFT code and VASP agreed within 0.05 eV on a centre and 1 point on a share nine times in ten, but another choice of orbitals often changes a share by 10 to 60% of itself, and typically moves a centre by 0.1 eV, or by 0.3 for an early metal's d and 0.7 for a metal's p."}, "notes": ["Our DFT code projects the states on free atoms' orbitals, made orthogonal by Löwdin's method, and our own script averages over energy, so counts and shares are approximate.", "A shell's centre is the mean energy of the middle 80% of its filled states, over all its element's atoms, and its marks are the means around their 10% and 90% points. Its count includes its share of the bonds, so a formally empty shell has one too.", "Energies are from the Fermi level, and states are counted down to −12 eV, or −17 for Y 4d, Hf 5d, Ga 4s and Ga 4p. A shell may have gaps between its marks, so its centre is a mean and needn't be a level. Weight in a distant band can pull a mark far out, and the centre too.", "Densities of states are of both spins, and are converged to about 5%, except beside narrow peaks and in dips. Those at the Fermi level are averaged over about 0.1 eV, so beside a steep edge they take in its tail.", "The rest of the states lies in shells that aren't named, such as most elements' outer s, or in no orbital, as between the atoms. Most metals' empty p shells aren't projected on, so their neighbours' counts and shares take in part of that weight.", "The d shell of Y is wide enough to take in part of the neighbours' states, so its weight in the filled states and at the Fermi level can be too high.", "These states are calculated without spin–orbit coupling, which would split Hf 5d."], "structure": {"cell": {"a": 9.878, "c": 3.515}, "sites": [["Y", "4g", 0.173, 0.673, 0], ["Hf", "2a", 0, 0, 0], ["Rh", "2c", 0, 0.5, 0.5], ["Rh", "8j", 0.0675, 0.207, 0.5], ["Ga", "4g", 0.3758, 0.8758, 0]], "relaxed_in": "r²SCAN", "starting_structure": "a calculated one from the Alexandria database"}, "values": {"filled_shells": {"Y 4d": {"electrons_per_atom": 2.0, "centre_eV": -2.64, "lower_mark_eV": -5.8, "upper_mark_eV": -0.6}, "Hf 5d": {"electrons_per_atom": 2.7, "centre_eV": -2.57, "lower_mark_eV": -4.3, "upper_mark_eV": -0.6}, "Rh 4d": {"electrons_per_atom": 8.4, "centre_eV": -2.59, "lower_mark_eV": -4.2, "upper_mark_eV": -1.2}, "Ga 4s": {"electrons_per_atom": 1.1, "centre_eV": -7.42, "lower_mark_eV": -8.8, "upper_mark_eV": -2.6}, "Ga 4p": {"electrons_per_atom": 2.1, "centre_eV": -3.5, "lower_mark_eV": -5.5, "upper_mark_eV": -0.9}}, "states_at_the_fermi_level_per_eV_per_atom": 0.34, "mean_states_per_eV_per_atom_in_ranges_from_the_fermi_level": {"−1.5 to 0 eV": 0.66, "−0.3 to 0 eV": 0.41, "0 to 0.3 eV": 0.32, "0 to 1.5 eV": 0.52}, "shares_at_the_fermi_level_percent": {"Rh 4d": 41, "Y 4d": 16, "Ga 4p": 12, "Hf 5d": 10, "Ga 4s": 3, "the rest": 18}, "states_at_the_fermi_level_per_eV_per_atom_of_its_element": {"Y 4d": 0.26, "Hf 5d": 0.34, "Rh 4d": 0.28, "Ga 4s": 0.047, "Ga 4p": 0.2}}, "ground_state": {"method": "r²SCAN", "program": "our DFT code", "energy_above_hull_meV_per_atom": 11, "magnetic_order": "none"}, "notes_on_the_results": {"notes": ["Within 1.5 eV of the Fermi level the density of states, per eV and atom and averaged over about 0.1 eV, is highest (1.30) at the lower end of that range. Within 1.5 eV of the Fermi level it is lowest (0.32) at +0.15 eV."]}, "run_times": {"this_property": ["Our DFT code, r²SCAN single point with density of states (20 atoms, 160 k-points, 931-point k-mesh for the density of states): 62 s on 16 vCPUs (Intel Xeon)."]}}